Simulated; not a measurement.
{"formula": "Co2TiSn", "space_group": "Fm-3m", "property": "relaxed structure and ground state", "method": {"name": "optB88-vdW", "program": "VASP 6.6.1", "in_general": "The crystal is relaxed with density functional theory in VASP, a plane-wave PAW code, using optB88-vdW, a nonlocal van der Waals functional, with spin. DFT starts from a learned potential's guess (PET-MAD or PET-OMat) where that lies near the starting structure, and from the starting structure too where the guess goes far. A few collinear magnetic orders are tried wherever a moment survives, and the relaxation keeps the starting symmetry unless such an order lowers it. All this is at 0 K, for perfectly ordered crystals, without zero-point energy, spin–orbit coupling or a Hubbard U. VASP gives the energies, forces and stresses, and our own optimiser moves the atoms and the cell, with the stress corrected for the finite cutoff.", "caveats": ["This functional's exchange is a GGA's, which makes a magnetic insulator's gap far too narrow, or closes it. In our test rev-vdW-DF2 gave NiCl₂ 1.0 eV, where HSE06 gave 4.2."]}, "notes": ["This functional's exchange is a GGA's, which makes a magnetic insulator's gap far too narrow, or closes it. In our test rev-vdW-DF2 gave NiCl₂ 1.0 eV, where HSE06 gave 4.2."], "structure": {"cell": {"a": 6.076}, "sites": [["Co", "8c", 0.25, 0.25, 0.25], ["Ti", "4a", 0, 0, 0], ["Sn", "4b", 0.5, 0.5, 0.5]], "relaxed_in": "optB88-vdW", "starting_structure": "a measured one from the Crystallography Open Database", "before_relaxation": {"space_group": "Fm-3m", "cell": {"a": 6.076}, "sites": [["Co", "8c", 0.25, 0.25, 0.25], ["Ti", "4a", 0, 0, 0], ["Sn", "4b", 0.5, 0.5, 0.5]]}}, "values": {"volume_Å3_per_atom": 14.02, "density_g_per_cm3": 8.42, "formation_energy_eV_per_atom": -0.361, "band_gap_eV": 0.0, "magnetic_order": "ferromagnetic", "net_spin_moment_μB_per_formula_unit": 2.0, "largest_atomic_spin_moment_μB": 1.05}, "measured": ["Measured at an unlisted temperature: a = 6.076 Å (Journal of Magnetism and Magnetic Materials 30, 374, 1983; COD 1525529). The relaxed volume is the same."], "notes_on_the_results": {"notes": ["Relaxed Co₂TiSn: space group Fm-3m, 4 atoms in the primitive cell, 14.02 Å³ per atom, 8.42 g/cm³", "Neighbours: Co has 4 Sn at 2.63 Å, 4 Ti at 2.63 Å and 6 Co at 3.04 Å. Ti has 8 Co at 2.63 Å and 6 Sn at 3.04 Å. Sn has 8 Co at 2.63 Å and 6 Ti at 3.04 Å.", "Formation energy: −0.361 eV per atom, from ferromagnetic hcp Co (space group P6_3/mmc), hcp Ti (space group P6_3/mmc) and grey Sn (space group Fd-3m).", "Magnetism: ferromagnetic, with a net moment of 2.00 μB per formula unit (μ₀M = 0.416 T). The moments within atomic spheres, whose radii are about 0.4 of each atom's shortest bond and so grow with it, are Co 1.05 μB.", "This is the lowest state found from eight collinear starts. On the structure relaxed from parallel spins, rougher runs with fewer k-points give the states these energies in meV per Co, by the share of Co–Co pairs that are opposed: parallel, 0; 1/6 at 3.04 Å, +37; half at 3.04 Å (0.8 μB on Co), +64; 1/3 at 3.04 Å, +69. With each relaxed and with the full k-points, the best other state of short period lies 54 meV per Co higher. An order that turns over less often, as with two layers up and two down, or unevenly, as with one spin in four, lies closer to parallel spins, at +33 meV per Co with the full k-points, but isn't counted as the best other state. The list leaves out further states, from +81 up.", "Band gap (optB88-vdW): none, so it is a metal. Its electrons could fill whole bands, but these overlap the next by at least 0.76 eV. The density of states at the Fermi level, averaged over about 0.1 eV, is 0.27 per eV per atom. Its spin polarisation is 99%, in favour of the majority spin. It is a half-metal: the minority spin has a gap of 0.42 eV, with the Fermi level 0.23 eV above the gap's lower edge."]}, "run_times": {"this_calculation": ["VASP, optB88-vdW single point, 10 runs: from 26 s (4 atoms, 432 k-points, light settings) to 21 min (8 atoms, 392 k-points, spin-polarised) on 16 vCPUs, summing to 33 min.", "VASP, optB88-vdW single point, 2 runs (16 atoms, spin-polarised): 4.4 min (128 k-points, light settings) and 9.0 min (196 k-points) on 32 vCPUs.", "The learned potential PET-OMat, finite-difference Hessian to precondition DFT's relaxation, 8 runs: from 9 s (4 atoms) to 11 s (8 atoms) on 4 vCPUs (AMD EPYC), summing to 81 s.", "VASP, optB88-vdW relaxation, 8 runs: from 1.9 min (4 atoms, 7×7×7 k-mesh, 3 steps) to 79 min (8 atoms, 245 k-points, spin-polarised, 5 steps) on 16 vCPUs, summing to 3.1 h.", "VASP, optB88-vdW relaxation (16 atoms, 100 k-points, spin-polarised, 5 steps): 18 min on 32 vCPUs (Intel Xeon).", "VASP, optB88-vdW single point with band energies (4 atoms, 2,000 k-points, bands at 77 k-points, spin-polarised): 92 s on 16 vCPUs (Intel Xeon).", "Together these used 76 vCPU-hours."]}}